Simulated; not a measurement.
{"formula": "Rb2NpI4Cl2", "space_group": "C2/m", "property": "band gap", "method": {"name": "HSE06, without phonons or spin–orbit coupling", "program": "dft", "known_error": "We have no test on such magnets, and in our tests on four magnetic dioxides of actinides HSE06 missed the measured gap by 0.3 eV on average."}, "notes": ["Whether the gap is direct is judged in the zone of the magnetic cell, which is twice as large as the crystal's primitive cell and folds its bands.", "Spin–orbit coupling, which is left out, splits a partly filled f shell, and may change this gap markedly.", "The remaining notes are on the crystal's structure and ground state.", "A partly filled 5f shell has several states in r²SCAN, and a calculation can end in one that is up to 0.1 eV per atom above the lowest, with another gap and another ranking of the magnetic orders.", "The ground state's moments on neptunium are the spins alone, without the orbital moments that spin–orbit coupling brings. The real moments on neptunium, and their order, may be quite different, or they may vanish.", "r²SCAN puts the filled 5f levels of neptunium too high and the empty ones too low, so the real gap may be much wider than r²SCAN's, as it was by 1.5 to 2 eV in our tests of three dioxides.", "r²SCAN+rVV10 can choose the wrong magnetic order, or give one to a crystal that really has none."], "structure": {"cell": {"a": 13.076, "b": 8.299, "c": 6.525, "beta": 98.62}, "sites": [["Rb", "4i", 0.3422, 0, 0.7079], ["Np", "2a", 0, 0, 0], ["I", "8j", 0.106, 0.2586, 0.7875], ["Cl", "4i", 0.1519, 0, 0.299]], "relaxed_in": "r²SCAN+rVV10", "starting_structure": "a calculated one from the Alexandria database"}, "values": {"band_gap_eV": 2.28, "gap_type": "indirect", "least_direct_gap_eV": 2.33, "band_gap_with_spin_orbit_eV": null}, "ground_state": {"method": "r²SCAN+rVV10", "program": "dft", "energy_above_hull_meV_per_atom": 19, "band_gap_eV": 1.33, "band_gap_with_spin_orbit_eV": 1.26, "magnetic_order": "antiferromagnetic"}, "notes_on_the_results": {"notes": ["HSE06 with spin–orbit coupling isn't set up here for magnets. The change that the coupling makes in r²SCAN+rVV10 would leave a gap of 2.21 eV, but what it does to this partly filled shell there needn't hold in HSE06."]}, "run_times": {"this_property": ["HSE06 single point with band energies, 2 runs (18 atoms, 12 k-points, bands at 8 k-points, spin-polarised): 17 to 19 min each on 32 vCPUs (Intel Xeon).", "PBEsol+U single point, 2 runs (18 atoms, 4 k-points, spin-polarised): 14 s to 3.8 min each on 4 vCPUs (Intel Xeon).", "PBEsol+U search for the lowest filling of the orbitals (18 atoms, 4 k-points, spin-polarised, light settings): 4.2 min on 4 vCPUs (Intel Xeon).", "Together these used 20 vCPU-hours."]}}